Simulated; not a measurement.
{"formula": "CuPdTeO6", "space_group": "C2/c", "property": "shifts of the vibrations at Γ with pressure", "method": {"name": "harmonic modes at Γ, from force constants by displacements in r²SCAN, in cells with 2% less and more volume, with the shape and atoms relaxed, in the same magnetic order", "program": "The DFT code, with our own scripts for the modes and their slopes", "known_error": "We haven't tested a magnet's slopes against measurement, but in 14 insulators without moments, half of 62 measured slopes, all under 10 cm⁻¹ per GPa, were met within 0.4."}, "notes": ["A Grüneisen parameter is −d ln ν/d ln V, and a slope is that times the frequency over the bulk modulus, both at zero pressure and 0 K.", "In our tests, two codes' Grüneisen parameters differed by up to 0.15 for lines above 170 cm⁻¹, and mostly by up to 0.4 for those from 90 to 150, and none under 90 was compared. For a line near 90 cm⁻¹ that pressure softens fast, they were −5.9 and −4.4.", "Polar modes are taken at their transverse frequencies.", "The cell's angles change too, so the axes' changes needn't add up to the volume's.", "The values leave out spin–orbit coupling.", "The remaining notes are on the crystal's structure and ground state.", "r²SCAN binds monovalent Cu in oxides too weakly against divalent Cu and the metal, by about 0.1 eV for each Cu atom in our test against measurement. So it makes Cu₂O unstable against CuO and Cu, though the real one is stable.", "r²SCAN can choose the wrong magnetic order, or give one to a crystal that really has none."], "caution": "The crystal's structure or ground state is in some doubt; see the notes after the results.", "values": {"highest_mode_slope_cm-1_per_GPa": 3.9, "highest_mode_gruneisen_parameter": 0.61, "least_gruneisen_parameter_of_modes_from_50_cm-1": -0.32, "modes": [{"frequency_cm-1": 61, "symmetry": "Bg", "allowed_in": "Raman", "gruneisen_parameter": 6.9, "slope_cm-1_per_GPa": 4.0, "kinetic_energy_and_motion": "Te 40%, Pd 33%, O 27%"}, {"frequency_cm-1": 61, "symmetry": "Ag", "allowed_in": "Raman", "gruneisen_parameter": 1.8, "slope_cm-1_per_GPa": 1.1, "kinetic_energy_and_motion": "Te 38%, Pd 34%, O 28%"}, {"frequency_cm-1": 115, "symmetry": "Au", "allowed_in": "infrared", "gruneisen_parameter": 4.1, "slope_cm-1_per_GPa": 4.5, "kinetic_energy_and_motion": "Cu 98%"}, {"frequency_cm-1": 117, "symmetry": "Bu", "allowed_in": "infrared", "gruneisen_parameter": 4.5, "slope_cm-1_per_GPa": 5.1, "kinetic_energy_and_motion": "Cu 83%"}, {"frequency_cm-1": 147, "symmetry": "Bg", "allowed_in": "Raman", "gruneisen_parameter": 1.3, "slope_cm-1_per_GPa": 1.8, "kinetic_energy_and_motion": "Te 49%, Pd 29%, O 21%"}, {"frequency_cm-1": 166, "symmetry": "Bu", "allowed_in": "infrared", "gruneisen_parameter": 1.0, "slope_cm-1_per_GPa": 1.6, "kinetic_energy_and_motion": "Cu 69%"}, {"frequency_cm-1": 176, "symmetry": "Bu", "allowed_in": "infrared", "gruneisen_parameter": 0.44, "slope_cm-1_per_GPa": 0.8, "kinetic_energy_and_motion": "Cu 40%, O 23%, Pd 20%"}, {"frequency_cm-1": 178, "symmetry": "Bg", "allowed_in": "Raman", "gruneisen_parameter": -0.32, "slope_cm-1_per_GPa": -0.5, "kinetic_energy_and_motion": "Pd 53%, Te 37%"}, {"frequency_cm-1": 200, "symmetry": "Au", "allowed_in": "infrared", "gruneisen_parameter": 1.2, "slope_cm-1_per_GPa": 2.3, "kinetic_energy_and_motion": "Cu 92%"}, {"frequency_cm-1": 205, "symmetry": "Bu", "allowed_in": "infrared", "gruneisen_parameter": 0.39, "slope_cm-1_per_GPa": 0.8, "kinetic_energy_and_motion": "Cu 40%, Te 29%, O 17%"}, {"frequency_cm-1": 216, "symmetry": "Au", "allowed_in": "infrared", "gruneisen_parameter": 0.07, "slope_cm-1_per_GPa": 0.1, "kinetic_energy_and_motion": "O 77%, Cu 18%"}, {"frequency_cm-1": 233, "symmetry": "Au", "allowed_in": "infrared", "gruneisen_parameter": 0.89, "slope_cm-1_per_GPa": 2.0, "kinetic_energy_and_motion": "Cu 68%, O 22%"}, {"frequency_cm-1": 253, "symmetry": "Bu", "allowed_in": "infrared", "gruneisen_parameter": 0.32, "slope_cm-1_per_GPa": 0.8, "kinetic_energy_and_motion": "O 87%"}, {"frequency_cm-1": 276, "symmetry": "Bg", "allowed_in": "Raman", "gruneisen_parameter": 1.3, "slope_cm-1_per_GPa": 3.4, "kinetic_energy_and_motion": "O 84%"}, {"frequency_cm-1": 276, "symmetry": "Ag", "allowed_in": "Raman", "gruneisen_parameter": 1.62, "slope_cm-1_per_GPa": 4.3, "kinetic_energy_and_motion": "O 92%"}, {"frequency_cm-1": 279, "symmetry": "Bu", "allowed_in": "infrared", "gruneisen_parameter": 0.6, "slope_cm-1_per_GPa": 1.6, "kinetic_energy_and_motion": "O 61%, Pd 18%, Cu 17%"}, {"frequency_cm-1": 287, "symmetry": "Bg", "allowed_in": "Raman", "gruneisen_parameter": 1.56, "slope_cm-1_per_GPa": 4.3, "kinetic_energy_and_motion": "O 93%"}, {"frequency_cm-1": 312, "symmetry": "Ag", "allowed_in": "Raman", "gruneisen_parameter": 0.41, "slope_cm-1_per_GPa": 1.2, "kinetic_energy_and_motion": "Te 47%, O 28%, Pd 25%"}, {"frequency_cm-1": 313, "symmetry": "Au", "allowed_in": "infrared", "gruneisen_parameter": 0.32, "slope_cm-1_per_GPa": 1.0, "kinetic_energy_and_motion": "Te 41%, O 33%, Pd 23%"}, {"frequency_cm-1": 319, "symmetry": "Bg", "allowed_in": "Raman", "gruneisen_parameter": 0.61, "slope_cm-1_per_GPa": 1.9, "kinetic_energy_and_motion": "Te 43%, O 32%, Pd 25%"}, {"frequency_cm-1": 320, "symmetry": "Bu", "allowed_in": "infrared", "gruneisen_parameter": 0.36, "slope_cm-1_per_GPa": 1.1, "kinetic_energy_and_motion": "Te 47%, O 25%, Pd 18%"}, {"frequency_cm-1": 340, "symmetry": "Au", "allowed_in": "infrared", "gruneisen_parameter": 0.49, "slope_cm-1_per_GPa": 1.6, "kinetic_energy_and_motion": "O 75%, Pd 22%"}, {"frequency_cm-1": 356, "symmetry": "Ag", "allowed_in": "Raman", "gruneisen_parameter": 1.21, "slope_cm-1_per_GPa": 4.2, "kinetic_energy_and_motion": "O 86%"}, {"frequency_cm-1": 357, "symmetry": "Bu", "allowed_in": "infrared", "gruneisen_parameter": 0.44, "slope_cm-1_per_GPa": 1.5, "kinetic_energy_and_motion": "O 81%, Pd 18%"}, {"frequency_cm-1": 364, "symmetry": "Au", "allowed_in": "infrared", "gruneisen_parameter": 0.56, "slope_cm-1_per_GPa": 2.0, "kinetic_energy_and_motion": "O 97%"}, {"frequency_cm-1": 389, "symmetry": "Ag", "allowed_in": "Raman", "gruneisen_parameter": 1.16, "slope_cm-1_per_GPa": 4.3, "kinetic_energy_and_motion": "O 97%"}, {"frequency_cm-1": 391, "symmetry": "Bg", "allowed_in": "Raman", "gruneisen_parameter": 0.91, "slope_cm-1_per_GPa": 3.4, "kinetic_energy_and_motion": "O 85%"}, {"frequency_cm-1": 521, "symmetry": "Ag", "allowed_in": "Raman", "gruneisen_parameter": 0.86, "slope_cm-1_per_GPa": 4.3, "kinetic_energy_and_motion": "O 86%; stretches Pd–O"}, {"frequency_cm-1": 527, "symmetry": "Ag", "allowed_in": "Raman", "gruneisen_parameter": 0.52, "slope_cm-1_per_GPa": 2.6, "kinetic_energy_and_motion": "O 97%; stretches Pd–O"}, {"frequency_cm-1": 531, "symmetry": "Au", "allowed_in": "infrared", "gruneisen_parameter": 0.74, "slope_cm-1_per_GPa": 3.8, "kinetic_energy_and_motion": "O 84%; stretches Pd–O"}, {"frequency_cm-1": 532, "symmetry": "Bg", "allowed_in": "Raman", "gruneisen_parameter": 0.73, "slope_cm-1_per_GPa": 3.7, "kinetic_energy_and_motion": "O 92%; stretches Pd–O"}, {"frequency_cm-1": 535, "symmetry": "Bu", "allowed_in": "infrared", "gruneisen_parameter": 0.67, "slope_cm-1_per_GPa": 3.4, "kinetic_energy_and_motion": "O 84%; stretches Pd–O"}, {"frequency_cm-1": 539, "symmetry": "Bg", "allowed_in": "Raman", "gruneisen_parameter": 0.53, "slope_cm-1_per_GPa": 2.7, "kinetic_energy_and_motion": "O 95%; stretches Pd–O and Te–O"}, {"frequency_cm-1": 562, "symmetry": "Bu", "allowed_in": "infrared", "gruneisen_parameter": 0.71, "slope_cm-1_per_GPa": 3.8, "kinetic_energy_and_motion": "O 96%; stretches Pd–O and Te–O"}, {"frequency_cm-1": 565, "symmetry": "Au", "allowed_in": "infrared", "gruneisen_parameter": 0.56, "slope_cm-1_per_GPa": 3.0, "kinetic_energy_and_motion": "O 98%; stretches Pd–O"}, {"frequency_cm-1": 569, "symmetry": "Bg", "allowed_in": "Raman", "gruneisen_parameter": 0.3, "slope_cm-1_per_GPa": 1.6, "kinetic_energy_and_motion": "O 93%; stretches Pd–O"}, {"frequency_cm-1": 577, "symmetry": "Bu", "allowed_in": "infrared", "gruneisen_parameter": 0.82, "slope_cm-1_per_GPa": 4.5, "kinetic_energy_and_motion": "O 94%; stretches Te–O and Pd–O"}, {"frequency_cm-1": 577, "symmetry": "Ag", "allowed_in": "Raman", "gruneisen_parameter": 0.28, "slope_cm-1_per_GPa": 1.6, "kinetic_energy_and_motion": "O 98%; stretches Pd–O"}, {"frequency_cm-1": 579, "symmetry": "Au", "allowed_in": "infrared", "gruneisen_parameter": 0.36, "slope_cm-1_per_GPa": 2.0, "kinetic_energy_and_motion": "O 98%; stretches Pd–O"}, {"frequency_cm-1": 586, "symmetry": "Ag", "allowed_in": "Raman", "gruneisen_parameter": 0.68, "slope_cm-1_per_GPa": 3.8, "kinetic_energy_and_motion": "O 95%; stretches Te–O and Pd–O"}, {"frequency_cm-1": 589, "symmetry": "Bg", "allowed_in": "Raman", "gruneisen_parameter": 0.29, "slope_cm-1_per_GPa": 1.6, "kinetic_energy_and_motion": "O 96%; stretches Te–O"}, {"frequency_cm-1": 590, "symmetry": "Bu", "allowed_in": "infrared", "gruneisen_parameter": 0.45, "slope_cm-1_per_GPa": 2.6, "kinetic_energy_and_motion": "O 87%; stretches Pd–O"}, {"frequency_cm-1": 597, "symmetry": "Au", "allowed_in": "infrared", "gruneisen_parameter": 0.84, "slope_cm-1_per_GPa": 4.8, "kinetic_energy_and_motion": "O 96%; stretches Te–O"}, {"frequency_cm-1": 611, "symmetry": "Bu", "allowed_in": "infrared", "gruneisen_parameter": 0.47, "slope_cm-1_per_GPa": 2.8, "kinetic_energy_and_motion": "O 85%; stretches Te–O"}, {"frequency_cm-1": 632, "symmetry": "Bg", "allowed_in": "Raman", "gruneisen_parameter": 0.58, "slope_cm-1_per_GPa": 3.5, "kinetic_energy_and_motion": "O 91%; stretches Te–O"}, {"frequency_cm-1": 647, "symmetry": "Au", "allowed_in": "infrared", "gruneisen_parameter": 0.64, "slope_cm-1_per_GPa": 4.0, "kinetic_energy_and_motion": "O 98%; stretches Te–O"}, {"frequency_cm-1": 651, "symmetry": "Ag", "allowed_in": "Raman", "gruneisen_parameter": 0.58, "slope_cm-1_per_GPa": 3.6, "kinetic_energy_and_motion": "O 98%; stretches Te–O"}, {"frequency_cm-1": 661, "symmetry": "Bu", "allowed_in": "infrared", "gruneisen_parameter": 0.73, "slope_cm-1_per_GPa": 4.6, "kinetic_energy_and_motion": "O 94%; stretches Te–O"}, {"frequency_cm-1": 665, "symmetry": "Ag", "allowed_in": "Raman", "gruneisen_parameter": 0.21, "slope_cm-1_per_GPa": 1.3, "kinetic_energy_and_motion": "O 95%; stretches Te–O"}, {"frequency_cm-1": 668, "symmetry": "Au", "allowed_in": "infrared", "gruneisen_parameter": 0.44, "slope_cm-1_per_GPa": 2.8, "kinetic_energy_and_motion": "O 93%; stretches Te–O"}, {"frequency_cm-1": 670, "symmetry": "Bg", "allowed_in": "Raman", "gruneisen_parameter": 0.61, "slope_cm-1_per_GPa": 3.9, "kinetic_energy_and_motion": "O 81%; stretches Pd–O and Te–O"}], "bulk_modulus_GPa": 104, "percent_change_of_axes_for_1_percent_of_volume": {"a": 0.32, "b": 0.04, "c": 0.73}}, "structure": {"cell": {"a": 5.23, "b": 8.584, "c": 9, "beta": 96.23}, "sites": [["Cu", "4a", 0, 0, 0], ["Pd", "4e", 0, 0.3267, 0.25], ["Te", "4e", 0, 0.6629, 0.25], ["O", "8f", 0.1288, 0.4984, 0.134], ["O", "8f", 0.1544, 0.1794, 0.6318], ["O", "8f", 0.1683, 0.1677, 0.1272]], "relaxed_in": "r²SCAN", "starting_structure": "a calculated one from the Alexandria database"}, "ground_state": {"method": "r²SCAN", "program": "dft", "energy_above_hull_meV_per_atom": 12, "magnetic_order": "antiferromagnetic", "kind_of_order_is_decided_in_this_method": false}, "notes_on_the_results": {"notes": ["A separate calculation of its harmonic spectrum, by frozen waves, found no imaginary mode at its own wavevectors.", "The remaining notes are on the crystal's structure and ground state.", "The crystal's relaxation began in space group P-31c with 18 atoms in the primitive cell, and didn't keep that symmetry.", "Against the structure on which the magnetic orders were first compared, the lowest one's relaxation strains the crystal by up to 7.6% and shifts atoms by up to 0.14 Å.", "Without a U, the gap in r²SCAN of a compound with moments on an open d shell can be several times too narrow."]}, "run_times": {"this_property": ["r²SCAN relaxation in a fixed cell, 9 runs (36 atoms, 108 k-points, spin-polarised): from 1.8 min (4 steps) to 3.3 min (6 steps) on 16 vCPUs (AMD EPYC), summing to 22 min.", "r²SCAN finite-difference Γ-point phonons with their ground state, 3 runs (36 atoms, 60 k-points, spin-polarised): 40 to 67 min each on 16 vCPUs (Intel Xeon), summing to 2.6 h.", "Together these used 47 vCPU-hours."]}}